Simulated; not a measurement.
{"formula": "Mg6TiO8", "space_group": "Fm-3m", "property": "Seebeck coefficient against doping and temperature", "of": {"carriers": "holes"}, "method": {"name": "Boltzmann equation at a constant relaxation time, on HSE06's bands with spin–orbit coupling, as our own script fitted them to its levels and r²SCAN's", "program": "The DFT code and BoltzTraP2 26.3.1"}, "notes": ["BoltzTraP2 interpolated the bands from 78 k-points that symmetry leaves distinct, and misses further points near the edges by about 1 meV.", "Each mass is that of one parabolic band with as many holes and the same conductivity or Seebeck coefficient.", "While one sign of carrier conducts, the coefficient depends on how the relaxation time changes with energy, and not on its length. The second set of values has scattering in proportion to the density of states, which in doped crystals missed measurements by more, nearly always falling short, and sometimes had the wrong sign.", "Doping only moves the Fermi level in the static crystal's bands, which is crude at 10²¹ per cm³. Phonon drag and polarons are left out, and whether the crystal can be so doped or so heated isn't calculated.", "The remaining notes are on the crystal's structure and ground state.", "In a wide-gap oxide of Ti, V, Nb, Ta, Mo or W, the gap in r²SCAN is typically 0 to 15% below the measured edge of absorption, by our tests."], "caution": "Some of these results are doubtful; see the notes after them.", "values": {"net_doping_per_cm3": [1e+18, 1e+19, 1e+20, 1e+21], "seebeck_coefficient_microvolt_per_K": {"300 K": [783, 585, 387, 194], "600 K": [849, 651, 452, 254], "900 K": [876, 678, 479, 280]}, "seebeck_coefficient_with_scattering_by_density_of_states_microvolt_per_K": {"300 K": [754, 556, 358, 166], "600 K": [833, 634, 436, 242], "900 K": [880, 682, 484, 288]}, "conductivity_over_relaxation_time_1e18_per_ohm_m_s": {"300 K": [0.0086, 0.086, 0.86, 8.6], "600 K": [0.0081, 0.081, 0.81, 8.0], "900 K": [0.0075, 0.075, 0.75, 7.4]}, "fermi_level_below_the_valence_band_top_eV": {"300 K": [-0.18, -0.12, -0.06, 0.01], "600 K": [-0.4, -0.28, -0.16, -0.03], "900 K": [-0.64, -0.46, -0.28, -0.1]}, "conductivity_mass_in_electron_masses": {"300 K": [3.3, 3.3, 3.3, 3.3], "600 K": [3.5, 3.5, 3.5, 3.5], "900 K": [3.8, 3.8, 3.8, 3.8]}, "seebeck_mass_in_electron_masses": {"300 K": [9.4, 9.4, 9.4, 9.2], "600 K": [7.8, 7.8, 7.8, 7.6], "900 K": [6.4, 6.5, 6.4, 6.2]}, "highest_power_factor_over_relaxation_time_1e10_W_per_m_K2_s": {"300 K": 32, "600 K": 52, "900 K": 58}, "doping_at_that_power_factor_per_cm3": {"300 K": 1e+21, "600 K": 1e+21, "900 K": 1e+21}, "seebeck_coefficient_at_that_power_factor_microvolt_per_K": {"300 K": 194, "600 K": 254, "900 K": 280}, "gap_of_these_bands_eV": 5.46}, "structure": {"cell": {"a": 8.427}, "sites": [["Mg", "24d", 0, 0.25, 0.25], ["Ti", "4a", 0, 0, 0], ["O", "8c", 0.25, 0.25, 0.25], ["O", "24e", 0.2319, 0, 0]], "relaxed_in": "r²SCAN", "starting_structure": "a calculated one, made by putting other elements into a structure from the Materials Project or the Crystallography Open Database and relaxing it with the learned potential PET-OMat"}, "ground_state": {"method": "r²SCAN", "program": "dft", "energy_above_hull_meV_per_atom": 32, "magnetic_order": "none"}, "notes_on_the_results": {"notes": ["The bands are r²SCAN's, corrected by a fit to HSE06's own levels at 34 k-points. Near the edges the fit misses a point that is left out of it by about 1 meV, on average.", "The bands have a gap of 5.46 eV, against a gap of 4.13 eV in r²SCAN with spin–orbit coupling.", "Within 0.3 eV of their top, the valence bands have maxima at Γ (one valley, shared by 2 bands) and at Γ (one valley, 0.05 eV lower).", "The highest power factor is sought among the dopings of 10¹⁷ to 10²¹ per cm³ that give the coefficient the carriers' own sign, and leave the Fermi level within 0.5 eV of the gap. At 300, 600 and 900 K it is still rising at one of those limits."], "on_the_method": {"known_error": "In our only tests with gaps over 1 eV in r²SCAN, on three oxides and TiCoSb, whose gaps reach 2.2 eV, it fell short of all 14 measured coefficients, typically by a third."}}, "run_times": {"this_property": ["r²SCAN+SOC single point with band energies, 3 runs (15 atoms, 4×4×4 k-mesh): from 9 s (bands at 10 k-points) to 16 s (bands at 84 k-points) on 16 vCPUs (AMD EPYC), summing to 35 s.", "r²SCAN+SOC single point with band energies (15 atoms, 4×4×4 k-mesh, bands at 4 k-points): 11 s on 4 vCPUs (AMD EPYC).", "Gaussian-process model of a hybrid's correction to the bands, 3 runs: 1 to 2 s each on 4 vCPUs (AMD EPYC), summing to 5 s.", "HSE06+SOC single point with band energies, 2 runs (15 atoms, 3×3×3 k-mesh, light settings): 75 s (bands at 12 k-points) and 80 s (bands at 18 k-points) on 16 vCPUs (AMD EPYC).", "BoltzTraP2, band interpolation and Boltzmann transport (15 atoms, 15 bands, 78 irreducible k-points): 8 s on 4 vCPUs (AMD EPYC).", "BoltzTraP2, band interpolation and search for valleys (15 atoms, 15 bands, 78 irreducible k-points): 3 s on 4 vCPUs (AMD EPYC).", "Together these used 52 vCPU-minutes."]}}